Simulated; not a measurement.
{"formula": "Cu2SiSe3", "space_group": "Cc", "property": "Seebeck coefficient against doping and temperature", "of": {"carriers": "holes"}, "method": {"name": "Boltzmann equation at a constant relaxation time, on r²SCAN's bands with spin–orbit coupling", "program": "The DFT code and BoltzTraP2 26.3.1", "known_error": "In our tests on 18 doped crystals with gaps under 1 eV in r²SCAN, it missed 76 measured coefficients by 24 μV/K in the median, and nine in ten by under 100."}, "notes": ["BoltzTraP2 interpolated the bands from 368 k-points that symmetry leaves distinct, and misses further points near the edges by about 2 meV.", "Each mass is that of one parabolic band with as many holes and the same conductivity or Seebeck coefficient. Those are of the holes alone, and count the undoped crystal's own among them.", "The values without an axis are for grains of all orientations side by side. In so low a symmetry the axes are the conductivity's principal ones, which are found anew at each doping and temperature.", "While one sign of carrier conducts, the coefficient depends on how the relaxation time changes with energy, and not on its length. The second set of values has scattering in proportion to the density of states, which in doped crystals missed measurements by more, nearly always falling short, and sometimes had the wrong sign.", "The highest power factor is sought among the dopings of 10¹⁷ to 10²¹ per cm³ that give the coefficient the carriers' own sign, and leave the Fermi level within 0.5 eV of the gap.", "Doping only moves the Fermi level in the static crystal's bands, which is crude at 10²¹ per cm³. Phonon drag and polarons are left out, and whether the crystal can be so doped or so heated isn't calculated.", "The remaining notes are on the crystal's structure and ground state.", "r²SCAN puts Cu's and Ag's filled d levels too high, so such a compound's gap is typically 0.6 to 1.1 eV too narrow, and can close."], "caution": "Some of these results are doubtful; see the notes after them.", "values": {"net_doping_per_cm3": [1e+18, 1e+19, 1e+20, 1e+21], "seebeck_coefficient_microvolt_per_K": {"300 K": [540, 347, 179, 65], "600 K": [655, 470, 279, 118], "900 K": [-17, 492, 336, 157]}, "seebeck_coefficient_with_scattering_by_density_of_states_microvolt_per_K": {"300 K": [416, 227, 86, 24], "600 K": [241, 357, 179, 50], "900 K": [-378, -140, 230, 85]}, "seebeck_coefficient_by_axis_microvolt_per_K": {"best conducting": {"300 K": [530, 337, 169, 57], "600 K": [644, 455, 265, 104], "900 K": [56, 485, 320, 140]}, "second": {"300 K": [554, 359, 182, 89], "600 K": [655, 476, 285, 150], "900 K": [-111, 517, 380, 187]}, "third": {"300 K": [604, 412, 249, 70], "600 K": [706, 533, 337, 128], "900 K": [-90, 489, 348, 172]}}, "conductivity_over_relaxation_time_1e18_per_ohm_m_s": {"300 K": [0.044, 0.44, 3.9, 28], "600 K": [0.033, 0.32, 3.1, 24], "900 K": [0.096, 0.26, 2.5, 21]}, "conductivity_over_relaxation_time_by_axis_1e18_per_ohm_m_s": {"best conducting": {"300 K": [0.1, 0.98, 8.4, 53], "600 K": [0.067, 0.66, 6.2, 44], "900 K": [0.15, 0.5, 4.6, 36]}, "second": {"300 K": [0.022, 0.22, 2.1, 17], "600 K": [0.017, 0.17, 1.7, 15], "900 K": [0.069, 0.15, 1.4, 14]}, "third": {"300 K": [0.011, 0.11, 1.1, 14], "600 K": [0.014, 0.14, 1.4, 13], "900 K": [0.065, 0.15, 1.4, 12]}}, "undoped_seebeck_coefficient_microvolt_per_K": {"600 K": -350, "900 K": -227}, "undoped_seebeck_coefficient_with_scattering_by_density_of_states_microvolt_per_K": {"600 K": -534, "900 K": -344}, "undoped_seebeck_coefficient_by_axis_microvolt_per_K": {"best conducting": {"600 K": -254, "900 K": -180}, "second": {"600 K": -425, "900 K": -285}, "third": {"600 K": -458, "900 K": -262}}, "undoped_conductivity_over_relaxation_time_1e18_per_ohm_m_s": {"600 K": 0.0077, "900 K": 0.12}, "undoped_conductivity_over_relaxation_time_by_axis_1e18_per_ohm_m_s": {"best conducting": {"600 K": 0.011, "900 K": 0.18}, "second": {"600 K": 0.0059, "900 K": 0.092}, "third": {"600 K": 0.0058, "900 K": 0.086}}, "undoped_carriers_of_each_sign_per_cm3": {"600 K": 4e+16, "900 K": 8.9e+17}, "fermi_level_below_the_valence_band_top_eV": {"300 K": [-0.09, -0.03, 0.05, 0.18], "600 K": [-0.26, -0.14, -0.01, 0.15], "900 K": [-0.42, -0.28, -0.1, 0.12]}, "conductivity_mass_in_electron_masses": {"300 K": [0.63, 0.65, 0.72, 1.0], "600 K": [0.87, 0.87, 0.91, 1.2], "900 K": [1.1, 1.1, 1.1, 1.4]}, "seebeck_mass_in_electron_masses": {"300 K": [1.4, 1.5, 1.7, 2.2], "600 K": [1.9, 1.9, 2.0, 2.2], "900 K": [2.1, 2.1, 2.1, 2.2]}, "highest_power_factor_over_relaxation_time_1e10_W_per_m_K2_s": {"300 K": 15, "600 K": 36, "900 K": 51}, "doping_at_that_power_factor_per_cm3": {"300 K": 4e+20, "600 K": 6e+20, "900 K": 9e+20}, "seebeck_coefficient_at_that_power_factor_microvolt_per_K": {"300 K": 108, "600 K": 152, "900 K": 168}, "gap_of_these_bands_eV": 0.66}, "structure": {"cell": {"a": 6.676, "b": 11.727, "c": 6.681, "beta": 108.48}, "sites": [["Cu", "4a", 0, 0.0867, 0], ["Cu", "4a", 0.0088, 0.2548, 0.5013], ["Si", "4a", 0.0262, 0.4151, 0.0227], ["Se", "4a", 0.3828, 0.4152, 0.1217], ["Se", "4a", 0.3876, 0.0786, 0.143], ["Se", "4a", 0.3875, 0.2418, 0.6251]], "relaxed_in": "r²SCAN", "starting_structure": "a calculated one from the Materials Project"}, "ground_state": {"method": "r²SCAN", "program": "dft", "energy_above_hull_meV_per_atom": 19, "magnetic_order": "none"}, "notes_on_the_results": {"notes": ["The undoped crystal's own electrons and holes change the coefficient by 10 μV/K or more up to 10¹⁸ per cm³ at 600 K and up to 10¹⁹ at 900 K, and the second set's often at heavier doping and lower temperature too. Those values, of which some even have their sign reversed, hang on the gap, and on giving electrons and holes the same relaxation time. r²SCAN usually makes a gap too narrow. HSE06 gives these bands a gap of 1.37 eV.", "The bands have a gap of 0.66 eV, against a gap of 0.68 eV without spin–orbit coupling.", "Within 0.3 eV of their top, the valence bands have maxima at Γ (one valley), at Γ (one valley, 0.11 eV lower) and at Γ (one valley, 0.21 eV lower).", "The undoped values hang on the gap, and the coefficient above all on the assumption that electrons and holes have the same relaxation time. At 600 K they hold only for a perfect crystal, since a real one's defects can outnumber so few carriers. At 300 K the gap is too wide for the sums to give them."]}, "run_times": {"this_property": ["r²SCAN+SOC single point with band energies, 4 runs (12 atoms, 80 k-points): from 42 s (bands at 26 k-points) to 1.8 min (bands at 161 k-points) on 16 vCPUs (AMD EPYC), summing to 5.0 min.", "BoltzTraP2, band interpolation and Boltzmann transport (12 atoms, 16 bands, 368 irreducible k-points): 43 s on 4 vCPUs (AMD EPYC).", "BoltzTraP2, band interpolation and search for valleys (12 atoms, 16 bands, 368 irreducible k-points): 27 s on 4 vCPUs (AMD EPYC).", "Together these used 85 vCPU-minutes."]}}